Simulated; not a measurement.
{"formula": "NaPb2IO6", "space_group": "Fm-3m", "property": "band gap", "method": {"name": "HSE06, without phonons or spin–orbit coupling, but for the values that name the coupling", "program": "dft", "known_error": "In our tests on ten halides of Tl or Pb, HSE06 without spin–orbit coupling missed the measured gap by 0.3 eV on average, either way."}, "notes": ["The change that spin–orbit coupling makes to the gap is from HSE06 made self-consistent with it.", "In our tests on five halides of Tl or Pb, HSE06's gap with the coupling was 0.4 to 1.0 eV narrower than the measured one.", "The remaining notes are on the crystal's structure and ground state.", "A real form can lie above another if it is made at high pressure or temperature. DFT can also misrank two forms, as r²SCAN puts rutile above anatase, and hcp Co above bcc."], "caution": "The crystal's structure or ground state is in some doubt; see the notes after the results.", "structure": {"cell": {"a": 8.165}, "sites": [["Na", "4a", 0, 0, 0], ["Pb", "8c", 0.25, 0.25, 0.25], ["I", "4b", 0.5, 0.5, 0.5], ["O", "24e", 0.2707, 0, 0]], "relaxed_in": "r²SCAN", "starting_structure": "a calculated one from the Materials Project"}, "values": {"band_gap_eV": 4.27, "gap_type": "direct", "valence_top_at": "X", "conduction_bottom_at": "X", "least_direct_gap_eV": 4.27, "band_gap_with_spin_orbit_eV": 3.86, "least_direct_gap_with_spin_orbit_eV": 3.86}, "ground_state": {"method": "r²SCAN", "program": "dft", "energy_above_hull_meV_per_atom": 31, "band_gap_eV": 3.43, "band_gap_with_spin_orbit_eV": 3.03, "magnetic_order": "none"}, "notes_on_the_results": {"notes": ["The remaining notes are on the crystal's structure and ground state.", "The crystal lies 31 meV per atom above another structure of this formula, one from the Materials Project in space group P2_1/c."]}, "run_times": {"this_property": ["HSE06 single point (10 atoms, 4×4×4 k-mesh): 9 s on 16 vCPUs (AMD EPYC).", "HSE06 single point with band energies (10 atoms, 3×3×3 k-mesh, bands at 1 k-point): 8 s on 16 vCPUs (AMD EPYC).", "HSE06+SOC single point with band energies (10 atoms, 3×3×3 k-mesh, bands at 1 k-point): 24 s on 16 vCPUs (AMD EPYC).", "Together these used 11 vCPU-minutes."]}}